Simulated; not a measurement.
{"material": "amorphous Zr₀.₈Sc₀.₂O₁.₉ on Ge", "family": "amorphous insulators on silicon, germanium and other cubic channels", "design": {"channel": "Ge", "host": "Zr", "guest": "Sc", "share": 0.2, "nitrogen": 0}, "what": "one cell of amorphous Zr₀.₈Sc₀.₂O₁.₉", "formula": "Sc6Zr24O57", "method": "Quenched from the melt with the learned potential PET-MAD, which also gave the vibrations, and relaxed with its cell in r²SCAN (our DFT code). The gap with vibrations is from one snapshot, so its difference from the gap at rest is noisy. A gap is at Γ. It passes over one filled level for every 20 anions, and up to as many empty ones that are spread over fewer than ten atoms. The optical permittivity is from r²SCAN in VASP.", "check_against_measurements": {"summary": "This method failed its check, against internal photoemission from one group on 12 channels and photoemission from seven groups on silicon. Between channels, a change in the insulator's conduction edge over the channel's valence edge was 0.68 eV off (root mean square), where 0.5 was allowed and predicting no change gives 0.70. A change of insulator was 0.69 eV off for electrons, against 0.64, and 0.87 for holes, against 0.92. Without silica, both were about twice as far off as predicting no change. Against internal photoemission, the conduction edges of insulators other than silica lay 0.5 eV too low on silicon, on average, and 0.5 eV too high on germanium. Barriers for holes were 0.7 eV too high on average, and Al₂O₃'s and HfO₂'s on silicon 0.9 to 2.3 eV too high. Nine of the alloy channels weren't compared, SiGe among them. The channel's gap, which the barrier for electrons subtracts, is unchecked, as are the density, the permittivity and the bonds.", "properties": {}}, "caveats": ["By our own rule, a cell is partly crystallised if its cations' strongest Bragg peak is over half a perfect crystal's. Glassy ones have 0.15 to 0.4 of it, and some lie between.", "The hybrid's gaps of these glasses can miss those of real films by about 2 eV either way. Silica's is 9.9 eV against a measured 8.9 (Afanas'ev and Stesmans, 2000)."], "quench_ps": 14.4, "partly_crystallised": false, "density_g_cm3": 5.042, "optical_permittivity_zz": 4.547, "gap_ev": {"r2scan": 4.211, "hse06": 5.315, "dielectric_dependent_pbe0": 5.793, "dielectric_dependent_pbe0_with_vibrations": 5.451}, "cations": {"Sc": {"anions_around": 6.0, "median_bond_angstrom": 2.111}, "Zr": {"anions_around": 6.625, "median_bond_angstrom": 2.134}}, "largest_force_left_ev_angstrom": 0.029, "structure_from_learned_potential": {"lattice_angstrom": [[10.376, 0.0, 0.0], [0.0, 10.376, 0.0], [0.0, 0.0, 10.376]], "sites_fractional": [["Sc", 0.5977, 0.8113, 0.7815], ["O", 0.1198, 0.7263, 0.2961], ["O", 0.7216, 0.3624, 0.6301], ["Zr", 0.8062, 0.8558, 0.4545], ["O", 0.5255, 0.8217, 0.9717], ["O", 0.1804, 0.4122, 0.4314], ["O", 0.2479, 0.1099, 0.6643], ["O", 0.9424, 0.4677, 0.3161], ["Zr", 0.7664, 0.1135, 0.0028], ["O", 0.0905, 0.3441, 0.7264], ["O", 0.8618, 0.7417, 0.1402], ["Zr", 0.4371, 0.544, 0.767], ["Zr", 0.835, 0.3398, 0.4429], ["O", 0.557, 0.9829, 0.7144], ["Zr", 0.3896, 0.9301, 0.051], ["O", 0.9415, 0.9459, 0.3411], ["O", 0.9339, 0.0372, 0.1012], ["Zr", 0.6882, 0.8145, 0.0933], ["Zr", 0.5522, 0.6574, 0.4383], ["O", 0.3801, 0.7401, 0.4459], ["Zr", 0.0664, 0.5789, 0.4228], ["Sc", 0.5674, 0.0888, 0.2997], ["O", 0.1994, 0.9136, 0.4832], ["O", 0.1627, 0.4866, 0.2077], ["O", 0.4324, 0.9492, 0.2436], ["Zr", 0.5302, 0.3618, 0.5217], ["O", 0.6476, 0.62, 0.0952], ["O", 0.5181, 0.2118, 0.6563], ["O", 0.3754, 0.2543, 0.4438], ["Sc", 0.2596, 0.7781, 0.6198], ["O", 0.673, 0.2855, 0.0276], ["O", 0.446, 0.2269, 0.2068], ["Sc", 0.0762, 0.0214, 0.6024], ["O", 0.0678, 0.5095, 0.9803], ["O", 0.0091, 0.0768, 0.8001], ["Zr", 0.2443, 0.5779, 0.0514], ["O", 0.345, 0.26, 0.8774], ["Zr", 0.9461, 0.86, 0.807], ["O", 0.2989, 0.7561, 0.1104], ["O", 0.2578, 0.5766, 0.85], ["O", 0.0493, 0.8728, 0.9712], ["Zr", 0.7076, 0.4889, 0.9634], ["Zr", 0.0669, 0.5329, 0.7743], ["O", 0.6661, 0.7555, 0.3118], ["O", 0.1047, 0.1643, 0.46], ["Zr", 0.7692, 0.5608, 0.6496], ["O", 0.8962, 0.2411, 0.2755], ["O", 0.9238, 0.6743, 0.7528], ["Zr", 0.0029, 0.3835, 0.1326], ["O", 0.4525, 0.4889, 0.3697], ["O", 0.3615, 0.414, 0.6458], ["O", 0.5267, 0.4392, 0.9016], ["O", 0.9368, 0.2424, 0.9686], ["O", 0.8574, 0.4514, 0.8215], ["O", 0.6828, 0.741, 0.5806], ["O", 0.5048, 0.086, 0.9694], ["O", 0.5571, 0.5426, 0.6044], ["Zr", 0.4723, 0.2823, 0.0193], ["Sc", 0.794, 0.5932, 0.2558], ["O", 0.7028, 0.4972, 0.4139], ["O", 0.7525, 0.1445, 0.8063], ["Zr", 0.4016, 0.1046, 0.785], ["Zr", 0.2712, 0.8499, 0.3198], ["O", 0.7676, 0.8958, 0.9203], ["O", 0.1702, 0.9778, 0.1952], ["Zr", 0.0876, 0.0824, 0.9825], ["Zr", 0.0355, 0.1103, 0.2902], ["O", 0.1191, 0.8632, 0.7144], ["O", 0.4231, 0.739, 0.7258], ["Zr", 0.6791, 0.1089, 0.6145], ["O", 0.6633, 0.6238, 0.8151], ["O", 0.1286, 0.2232, 0.1422], ["O", 0.8951, 0.6858, 0.426], ["O", 0.878, 0.1847, 0.5753], ["O", 0.6774, 0.0103, 0.1564], ["Zr", 0.2263, 0.2882, 0.5764], ["O", 0.936, 0.4729, 0.5684], ["O", 0.6555, 0.9907, 0.4543], ["O", 0.2683, 0.0093, 0.9245], ["Zr", 0.3227, 0.3733, 0.2868], ["Zr", 0.9018, 0.2658, 0.7594], ["Sc", 0.0132, 0.8488, 0.164], ["O", 0.3742, 0.4456, 0.101], ["O", 0.8745, 0.9302, 0.6239], ["O", 0.1512, 0.6191, 0.6037], ["O", 0.8333, 0.4667, 0.1072], ["O", 0.6539, 0.2329, 0.4263]]}, "structure_after_r2scan": {"lattice_angstrom": [[10.408, 0.065, -0.082], [0.065, 10.564, -0.063], [-0.082, -0.063, 10.099]], "sites_fractional": [["Sc", 0.6007, 0.8105, 0.773], ["O", 0.1238, 0.7224, 0.2803], ["O", 0.723, 0.3666, 0.6326], ["Zr", 0.8021, 0.852, 0.4513], ["O", 0.5265, 0.8253, 0.9663], ["O", 0.1809, 0.4058, 0.4391], ["O", 0.2527, 0.1034, 0.662], ["O", 0.9422, 0.4646, 0.3171], ["Zr", 0.7594, 0.1153, 0.0075], ["O", 0.0904, 0.3434, 0.7293], ["O", 0.8615, 0.7409, 0.1363], ["Zr", 0.4312, 0.5507, 0.7696], ["Zr", 0.8344, 0.3411, 0.4429], ["O", 0.5608, 0.9804, 0.7073], ["Zr", 0.3934, 0.9326, 0.0503], ["O", 0.9414, 0.9475, 0.3479], ["O", 0.9288, 0.0401, 0.1008], ["Zr", 0.6871, 0.8126, 0.0908], ["Zr", 0.5496, 0.6488, 0.4342], ["O", 0.3771, 0.7326, 0.4397], ["Zr", 0.0722, 0.5741, 0.4155], ["Sc", 0.563, 0.0915, 0.3], ["O", 0.1996, 0.9113, 0.4807], ["O", 0.1604, 0.4857, 0.2174], ["O", 0.4273, 0.9564, 0.249], ["Zr", 0.531, 0.3599, 0.5299], ["O", 0.6468, 0.6204, 0.0982], ["O", 0.526, 0.2095, 0.6611], ["O", 0.3778, 0.2514, 0.4478], ["Sc", 0.2562, 0.7779, 0.6183], ["O", 0.6718, 0.2868, 0.032], ["O", 0.4406, 0.2256, 0.2025], ["Sc", 0.0796, 0.0219, 0.6035], ["O", 0.0683, 0.5093, 0.9829], ["O", 0.0136, 0.0781, 0.7979], ["Zr", 0.2378, 0.5848, 0.0629], ["O", 0.3469, 0.2578, 0.868], ["Zr", 0.9404, 0.8595, 0.8053], ["O", 0.3108, 0.7615, 0.1101], ["O", 0.2546, 0.5829, 0.856], ["O", 0.0487, 0.8767, 0.9715], ["Zr", 0.7058, 0.4902, 0.9624], ["Zr", 0.0641, 0.5327, 0.7717], ["O", 0.6653, 0.7542, 0.3128], ["O", 0.1049, 0.1656, 0.4646], ["Zr", 0.7699, 0.5619, 0.6489], ["O", 0.8941, 0.2416, 0.2742], ["O", 0.9235, 0.6754, 0.7523], ["Zr", 0.0032, 0.3807, 0.1299], ["O", 0.4529, 0.4808, 0.37], ["O", 0.3631, 0.4157, 0.6495], ["O", 0.5249, 0.4424, 0.9], ["O", 0.9408, 0.2444, 0.972], ["O", 0.8595, 0.4533, 0.8243], ["O", 0.6828, 0.7384, 0.5792], ["O", 0.5123, 0.0903, 0.9673], ["O", 0.5558, 0.5436, 0.6063], ["Zr", 0.4703, 0.2869, 0.0147], ["Sc", 0.7968, 0.5947, 0.2556], ["O", 0.7069, 0.5025, 0.4154], ["O", 0.7577, 0.144, 0.8082], ["Zr", 0.411, 0.0994, 0.7812], ["Zr", 0.2734, 0.8481, 0.3143], ["O", 0.7652, 0.8904, 0.9156], ["O", 0.1635, 0.9778, 0.1934], ["Zr", 0.089, 0.0791, 0.9853], ["Zr", 0.032, 0.1103, 0.2924], ["O", 0.1112, 0.8605, 0.7092], ["O", 0.4221, 0.7411, 0.7233], ["Zr", 0.6876, 0.1051, 0.6121], ["O", 0.6663, 0.6267, 0.8187], ["O", 0.1308, 0.2225, 0.1497], ["O", 0.903, 0.6887, 0.4201], ["O", 0.8779, 0.188, 0.5751], ["O", 0.6728, 0.0048, 0.1568], ["Zr", 0.2302, 0.2841, 0.5851], ["O", 0.9386, 0.4757, 0.5714], ["O", 0.6572, 0.9913, 0.4484], ["O", 0.2717, 0.0129, 0.9247], ["Zr", 0.3194, 0.3662, 0.2884], ["Zr", 0.9045, 0.2684, 0.7645], ["Sc", 0.0075, 0.8505, 0.1673], ["O", 0.3654, 0.4456, 0.099], ["O", 0.8578, 0.936, 0.6277], ["O", 0.1526, 0.6187, 0.6018], ["O", 0.8344, 0.4671, 0.1063], ["O", 0.6543, 0.2346, 0.4249]]}, "run_times": ["r²SCAN and HSE06 on the channel's crystal in our DFT code (8 atoms): 44 s on 16 vCPUs (Intel Xeon).", "melt, quench and vibrations of the glass with PET-MAD, 6 runs (87 atoms): 1,671 to 1,768 s each on 4 vCPUs (AMD EPYC).", "r²SCAN relaxation of the glass in our DFT code, 6 runs (87 atoms): 64 to 250 s each on 16 vCPUs (AMD EPYC, Intel Xeon).", "levels of the glass in our DFT code, once with HSE06 and twice with dielectric-dependent PBE0, 6 runs (87 atoms): 143 to 413 s each on 16 vCPUs (AMD EPYC).", "melt and quench of the insulator on the channel with PET-MAD, 10 runs (220 atoms): 572 to 1,287 s each on 16 vCPUs (AMD EPYC, Intel Xeon).", "r²SCAN relaxation of the stack in our DFT code, 10 runs (220 atoms): 162 to 373 s each on 16 vCPUs (AMD EPYC, Intel Xeon)."]}